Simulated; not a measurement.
{"property": "adsorption energy", "adsorbate": "CoCp(CO)2", "adsorbate_name": "dicarbonyl(cyclopentadienyl)cobalt", "adsorbate_formula": "C7H5CoO2", "surface": "bare rutile SnO₂(110)", "series": ["Adsorption of CoCp(CO)2 on bare oxides, changing the oxide", "Adsorption of CoCp(CO)2 on rutile SnO₂(110), changing how the surface is ended"], "definition": "The energy of the slab with one adsorbate, less those of the relaxed clean slab and the free adsorbate, so that a negative one means binding. It has no zero-point, thermal or spin–orbit term.", "method": "Plane-wave PAW DFT, with a dipole correction and Gaussian smearing of 0.01 eV, extrapolated to none. r²SCAN+rVV10 relaxed the slabs at a cutoff of 570 eV with the Γ point. rev-vdW-DF2, RPBE-D3, HSE06-D3 and ωB97M-V are self-consistent single points on those structures, at 510 eV (570 for ωB97M-V). D3 is the dftd3 library's, with zero damping for RPBE and Becke–Johnson damping for HSE06. The free adsorbate is in a box, at Γ, relaxed from a conformer that the learned potential OrbMol chose. The DFT code's cutoffs are the middle of a smooth edge, and its single points have its search for lower electronic states. The slab's runs have no spin, and that with the adsorbate was tested for a magnetic state. Another of this case's structures may have a partly filled band, so this one and the clean slab also had single points with a Γ-centred 3×3 mesh. Those move its energy in r²SCAN+rVV10 only by 0.05 eV (3% of the first value), and the first mesh's values are kept. The lowest few structures were ranked again on the denser mesh, which gives the other relaxed structures' energies.", "slab": "The slab was cut from the bulk crystal, with 4 trilayers, of which the lowest 2 are held. Its back is bare and relaxed. Its cell has 96 O and 48 Sn, and one adsorbate on one side, which is 0.78 per nm².", "search": "The learned potential PET-MAD with D3 and another learned potential proposed poses from 240 starts and 48 further moves. DFT took a few steps in 14 trials, and went on to relax 4. The search was for the whole molecule, and didn't look for its reactions, whose products may lie much lower. A further search with PET-MAD, from 80 more starts, let the molecule's ligands slip on its metal, and DFT's trials include its best whole poses. Starts were put in contact, so a barrier may lie between the gas and a structure here.", "known_errors": "Against 25 measured energies of small molecules on bare MgO, TiO₂ and ZnO, r²SCAN+rVV10 passed our check. It missed them by 0.12 eV on average (20% of their mean), always binding too strongly, and changes between like cases by 0.08 eV (23%). The other methods' errors in the energies were 9% in rev-vdW-DF2, 17% in RPBE-D3, 24% in HSE06-D3 and 19% in ωB97M-V. None of those adsorbates had Co, so this case counts as unchecked. In 76 adsorptions of molecules on silicon and, less often, its oxide and nitride, mostly weak ones, the mean differences from our values corrected to CCSD(T) were 8% (0.05 eV) for r²SCAN+rVV10, 10% for rev-vdW-DF2, 12% for ωB97M-V, 15% for RPBE-D3 and 17% for HSE06-D3. In 70 random cases, two searches that were at least as thorough as this one differed by over 0.05 eV in five (by up to 1.2 eV, or about 50%), and in a sixth only one of them found a minimum with the molecule whole. So a lower structure is missed in a few per cent or more. In 25 cases, 1.3 to 2 times the area moved the energy by 0.02 eV on average (1%), and 0.19 at most. In 27 cases on nine crystalline faces, a slab half as thick again moved it by 0.01 eV on average (1%) and 0.08 at most, but on rutile TiO₂(110) the thickness moved it by up to 0.3 eV (12%).", "notes": ["Binding on this face changes with the number of layers. On the bare slab, split water is bound about 0.1 eV (6%) more weakly than with five or six."], "adsorption_energy_eV": {"r²SCAN+rVV10": -1.8, "rev-vdW-DF2": -1.47, "RPBE-D3": -1.17, "HSE06-D3": -1.72, "ωB97M-V": -1.64}, "agreement": "The 5 functionals agree on the sign. They span 0.63 eV, or 35% of r²SCAN+rVV10's value.", "log10_of_the_desorption_rate_per_s": {"about": "Only an estimate, which takes the binding energy for the barrier. Its prefactor of 1e16 per second is assumed, and could be off by two or three powers of ten. Each 0.1 eV of error in the energy is about another, and r²SCAN+rVV10 mostly binds too strongly, so the true rate is probably higher, and may lie outside the range. A reaction may come first.", "150 °C": {"r²SCAN+rVV10": -5, "range_over_the_functionals": [-5, 2]}, "300 °C": {"r²SCAN+rVV10": 0, "range_over_the_functionals": [0, 6]}}, "in_r²SCAN+rVV10": {"geometry": {"about": "A bond here is a distance within 0.4 Å of the sum of two covalent radii, or 0.3 Å with H.", "binding": "1 of its C is bonded to 1 O of the surface; its Co is bonded to 1 Sn of the surface.", "bonds_to_the_surface": {"adsorbate C (which had bonds to 1 Co and 1 O) to surface O (which had bonds to 2 Sn)": {"ang": [1.42], "bond_index_ICOBI": [0.91]}, "adsorbate Co (which had bonds to 7 C) to surface Sn (which had bonds to 5 O)": {"ang": [2.68], "bond_index_ICOBI": [0.45]}}, "height_of_its_lowest_O_over_the_outermost_O_ang": 0.92, "its_most_changed_bonds_free_and_adsorbed_ang": {"Co–C": [[1.716, 1.94], [2.052, 2.109], [2.092, 2.119], [1.714, 1.687]], "C–O": [[1.15, 1.19], [1.15, 1.166]], "C–C": [[1.405, 1.423], [1.437, 1.419], [1.441, 1.433], [1.423, 1.429]]}, "angles_free_and_adsorbed_deg": {"at its bonded C": [[180.0], [124.2]]}, "largest_move_in_the_slab_but_for_H_ang": {"Sn": 0.33}, "shortest_distance_to_its_periodic_images_ang": 6.99}, "parts_of_the_energy_eV": {"straining_the_slab": 1.72, "straining_the_adsorbate": 1.71, "joining_the_two_in_those_shapes": -5.23}, "rVV10's_term_within_the_whole_eV": -0.68, "bader_charges_e": {"net_on_the_adsorbate's_atoms": 0.49, "at_its_closest_bonds_before_and_after": {"adsorbate C (which had bonds to 1 Co and 1 O)": [0.97, 1.39], "surface O (which had bonds to 2 Sn)": [-1.22, -1.23], "adsorbate Co (which had bonds to 7 C)": [0.67, 0.6], "surface Sn (which had bonds to 5 O)": [2.53, 2.14]}}, "dipole_of_the_free_adsorbate_debye": 3.1, "shift_of_the_vacuum_level_on_adsorption_eV": -0.99, "other_relaxed_structures": [{"binding": "1 of its C is bonded to 1 O of the surface; its Co is bonded to 1 O of the surface.", "closest_bonds": ["adsorbate C (which had bonds to 1 Co and 1 O) to surface O (which had bonds to 2 Sn), 1.34 Å", "adsorbate Co (which had bonds to 7 C) to surface O (which had bonds to 2 Sn), 1.91 Å"], "energy_from_the_same_zero_eV": -1.48}], "structure": {"about": "In Å, from the slab's nearest atom, with z along the outward normal.", "cell_ang": [[11.709, 0.0, 0.0], [4.018, 10.997, 0.0], [0.0, 0.0, 34.0]], "adsorbate": ["Co 1.46 -2.05 1.43", "C 1.89 -2.86 3.33", "C 0.57 -2.37 3.29", "C -0.15 -3.08 2.27", "C 0.75 -4.03 1.71", "C 2.02 -3.87 2.33", "H 2.68 -2.49 3.96", "H 0.18 -1.55 3.87", "H -1.18 -2.92 1.99", "H 0.54 -4.78 0.97", "H 2.91 -4.43 2.06", "C 0.45 -0.40 1.28", "O 0.19 0.32 2.20", "C 2.93 -1.26 1.16", "O 3.96 -0.75 0.96"], "nearest_atoms_of_the_slab": ["O 0.00 0.00 0.00", "O 3.64 -5.26 0.03", "O 1.12 -4.54 -1.34", "Sn 4.40 -0.71 -1.50", "O 1.07 -7.10 0.06", "Sn 1.73 -2.52 -1.19", "O -2.76 -1.65 0.04", "O 2.38 -0.52 -1.51", "Sn -0.88 -4.41 -1.57", "O 3.83 -2.64 -1.33", "Sn 1.24 1.15 -1.30", "Sn 2.36 -6.21 -1.16", "O 5.00 1.24 -1.25", "Sn -1.54 -0.79 -1.26", "O 2.46 1.99 0.01", "O 6.43 -0.82 -1.20", "O -1.47 -6.34 -1.20", "O -0.38 -2.47 -1.39", "O 6.29 -3.50 0.07", "Sn 4.98 -4.37 -1.14"]}}, "orbital_levels_from_the_vacuum_eV": {"about": "A thin slab's edges differ from a thick crystal's, and may be those of either face. An empty level within 1.2 eV of the vacuum is left out.", "r²SCAN+rVV10": {"clean_slab_over_the_whole_zone": {"highest_filled": -7.83, "lowest_empty": -6.4}, "free_adsorbate": {"highest_filled": -5.24, "lowest_empty": -2.22}, "with_the_adsorbate_on_the_mesh": {"highest_filled": -6.06, "lowest_empty": -5.36, "shares_of_those_on_the_adsorbate": [0.74, 0.03]}}, "HSE06": {"clean_slab_over_the_whole_zone": {"highest_filled": -8.64, "lowest_empty": -6.22}, "free_adsorbate": {"highest_filled": -5.78, "lowest_empty": -1.35}, "with_the_adsorbate_on_the_mesh": {"highest_filled": -6.66, "lowest_empty": -5.25, "shares_of_those_on_the_adsorbate": [0.62, 0.02]}}}, "runs_below": "They are those on the slab with its adsorbate, and any that ran out of memory. The references' had like inputs, and are left out with their warnings. The first steps were stopped after six on purpose, which the DFT code can call a failure.", "run_times": ["relaxations with a learned potential, and not DFT (159 atoms): 42 s on one shared H100.", "search for poses with the learned potential PET-MAD-S 1.6.0 and D3, 2 runs (159 atoms): 2,022 to 2,308 s each on 16 vCPUs (AMD EPYC).", "r²SCAN+rVV10 first steps from several poses in the DFT code, 4 runs (159 atoms): 306 to 1,353 s each on 8 vCPUs (AMD EPYC, Intel Xeon).", "r²SCAN+rVV10 relaxation, 6 runs (159 atoms): 75 to 534 s each on 8 vCPUs (AMD EPYC).", "run in the DFT code that needed more memory, 5 runs: 227 to 654 s each on 8 vCPUs (AMD EPYC).", "r²SCAN+rVV10 single point, 5 runs (159 atoms): 286 to 649 s each on 16 vCPUs (AMD EPYC, Intel Xeon).", "rev-vdW-DF2 and RPBE single points, 2 runs (159 atoms): 107 to 129 s each on 8 vCPUs (AMD EPYC, Intel Xeon).", "HSE06 single point, 2 runs (159 atoms): 628 to 969 s each on 8 vCPUs (AMD EPYC, Intel Xeon).", "ωB97M-V single point, 2 runs (159 atoms): 1,259 to 3,447 s each on 16 vCPUs (Intel Xeon).", "rev-vdW-DF2 single point (159 atoms): 87 s on 16 vCPUs (AMD EPYC).", "RPBE single point (159 atoms): 555 s on 16 vCPUs (Intel Xeon)."]}